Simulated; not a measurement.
{"formula": "Pb2SmAl3O8", "space_group": "Pn-3m", "property": "large polarons", "method": {"name": "r²SCAN, by Fröhlich's model and Feynman's solution of it, from the band masses, the Born charges and the vibrations at Γ", "program": "our DFT code", "known_error": "In our tests on six simple semiconductors and halides, the electrons' coupling lay within 20% of the value that follows from measurements in five (listed by Devreese, arXiv:cond-mat/0004497) and was half of it in CuCl (whose measured phonon we took from memory), and holes, edges of d or f bands and compounds of Pb, Bi or Po weren't tested; none of those tests used our PAW files with 4f in the core."}, "notes": ["Spin–orbit coupling is left out. Where an edge is made of the levels of Pb, other than s levels, it can change that carrier's mass severalfold, and the other values change with the mass.", "With 4f held in the core, the band edges are those of the other electrons, and the real crystal may have a 4f level between them.", "Masses are in electron masses, at the polar phonons' energy from each band edge, and α is the Fröhlich coupling. The model leaves out short-range forces, which can trap a carrier whatever its α.", "The remaining notes are on the crystal's structure and ground state.", "Sm is calculated as trivalent, with its 4f electrons held in the core, so their moment and levels are left out. Its PAW file is pslibrary's, regenerated with an added f projector that was set by agreement with VASP.", "Sm's empty 4f level may really lie below the conduction band, and narrow the gap.", "The gap in r²SCAN is usually too narrow, unless a real 4f level lies inside it.", "With spin–orbit coupling a gap in r²SCAN is usually too narrow, so it needn't be nearer the real one than the gap without.", "The ground state's values with spin–orbit coupling are our DFT code's without it, plus the changes that VASP finds in r²SCAN, since our DFT code can't add it with our PAW files that hold 4f electrons in the core."], "caution": "Some of these results are doubtful; see the notes after them.", "values": {"electron_frohlich_coupling": 3.46, "electron_polaron_binding_meV": 159, "electron_polaron_mass_m_e": 1.7, "hole_frohlich_coupling": 6.39, "hole_polaron_binding_meV": null, "hole_polaron_mass_m_e": null, "mean_longitudinal_polar_phonon_meV": 44}, "structure": {"origin_choice": 2, "cell": {"a": 9.506}, "sites": [["Pb", "8e", 0.3832, 0.3832, 0.3832], ["Sm", "4b", 0, 0, 0], ["Al", "12f", 0.5, 0.25, 0.75], ["O", "8e", 0.1404, 0.1404, 0.1404], ["O", "24k", 0.0928, 0.0928, 0.7642]], "relaxed_in": "r²SCAN", "starting_structure": "a measured one from the Crystallography Open Database"}, "ground_state": {"method": "r²SCAN", "program": "our DFT code", "energy_above_hull_meV_per_atom": 18, "magnetic_order_without_4f_moments": "none"}, "notes_on_the_results": {"notes": ["ε∞ is 3.64 and ε₀ is 14.6, and 1/ε∞ − 1/ε₀, as a mean over directions, is 0.206. The longitudinal polar modes that screen most lie between 18 and 117 meV. One mean stands for them only roughly.", "Electrons, at R: the conductivity mass is 0.77, and α uses ⟨√m⟩² = 0.78, over 3 bands. Summed over the polar modes, α is 3.46, and with a mean phonon of 44 meV the length √(ħ/2mω) is 10.6 Å. The polaron is bound by 159 meV, and its mass is 1.7. The bands' mixing, which is left out, would make the polaron heavier.", "Holes, at Γ: the conductivity mass is 2.4, and α uses ⟨√m⟩² = 2.7, over 3 bands. Summed over the polar modes, α is 6.39, and with a mean phonon of 44 meV the length √(ħ/2mω) is 5.7 Å. The polaron is bound by 317 meV, and its mass is 28. The bands' mixing, which is left out, would make the polaron heavier. By direction and band, the masses run from about 0.92 to 6.7 or more, so one mass stands for them only roughly. The polaron's binding and mass count as no value, since so strongly coupled a carrier may well trap itself and hop, which a large polaron's model doesn't describe.", "The remaining notes are on the crystal's structure and ground state.", "The ground state's band edges weren't searched for again with spin–orbit coupling, so its gap with that may be too wide."]}, "run_times": {"this_property": ["Our DFT code, r²SCAN DFPT Γ-point phonons, permittivity and Born charges with their ground state (56 atoms, 3×3×3 k-mesh): 25 min on 16 vCPUs (AMD EPYC).", "Our DFT code, r²SCAN single point with band energies, 2 runs (56 atoms, 3×3×3 k-mesh, bands at 49 k-points): 28 to 37 s each on 16 vCPUs (AMD EPYC).", "Together these used 7.0 vCPU-hours."]}}